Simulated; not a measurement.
{"formula": "PtS2", "space_group": "P-3m1", "property": "relaxed structure and ground state", "method": {"name": "vdW-DF3-opt2", "program": "VASP 6.6.1", "in_general": "The crystal is relaxed with density functional theory in VASP, a plane-wave PAW code, using vdW-DF3-opt2, a nonlocal van der Waals functional, with spin. DFT starts from a learned potential's guess (PET-MAD or PET-OMat) where that lies near the starting structure, and from the starting structure too where the guess goes far. A few collinear magnetic orders are tried wherever a moment survives, and the relaxation keeps the starting symmetry unless such an order lowers it. All this is at 0 K, for perfectly ordered crystals, without zero-point energy, spin–orbit coupling or a Hubbard U. VASP gives the energies, forces and stresses, and our own optimiser moves the atoms and the cell, with the stress corrected for the finite cutoff."}, "structure": {"cell": {"a": 3.587, "c": 4.848}, "sites": [["Pt", "1a", 0, 0, 0], ["S", "2d", "1/3", "2/3", 0.2514]], "relaxed_in": "vdW-DF3-opt2", "starting_structure": "a measured one from the Crystallography Open Database", "before_relaxation": {"space_group": "P-3m1", "cell": {"a": 3.537, "c": 5.019}, "sites": [["Pt", "1a", 0, 0, 0], ["S", "2d", "1/3", "2/3", 0.25]]}}, "values": {"volume_Å3_per_atom": 18.01, "density_g_per_cm3": 7.97, "formation_energy_eV_per_atom": -0.422, "band_gap_eV": 0.16, "least_direct_gap_eV": 0.64, "magnetic_order": "none"}, "measured": ["Measured at an unlisted temperature: a = 3.537 Å and c = 5.019 Å (Zeitschrift für Physikalische Chemie, Abteilung B: Chemie der Elementarprozesse, Aufbau der Materie 2, 349, 1929; COD 1541044). Cells that old were often given in kX units, and so may be 0.2% too short. The relaxed volume is 0.7% smaller. In the measured cell, the relaxed fractional coordinates put every atom within 0.01 Å of its measured place."], "notes_on_the_results": {"notes": ["Relaxed PtS₂: space group P-3m1, 3 atoms in the primitive cell, 18.01 Å³ per atom, 7.97 g/cm³", "Neighbours: Pt has 6 S at 2.40 Å [PtS₆ octahedron, angles 83 to 97°]. S has 3 Pt at 2.40 Å. The shortest Pt–Pt distance is 3.59 Å.", "The strongest bonds, judged by their lengths, form layers, and the shortest contact between those is S–S at 3.18 Å.", "Formation energy: −0.422 eV per atom, from fcc Pt (space group Fm-3m) and orthorhombic S₈ (space group Fddd).", "Magnetism: no moments survive from a start with parallel spins.", "Band gap (vdW-DF3-opt2): 0.16 eV, indirect, from Γ to a point near k = (0.01, 0.29, 0.29). The least direct gap is 0.64 eV, at a point near k = (0, 0.27, 0.27). Here k is in the reciprocal axes of the conventional cell."]}, "run_times": {"this_calculation": ["VASP, vdW-DF3-opt2 single point, 2 runs (3 atoms): 13 s (100 k-points, spin-polarised, light settings) and 19 s (576 k-points) on 16 vCPUs (AMD EPYC).", "The learned potential PET-OMat, finite-difference Hessian to precondition DFT's relaxation, 3 runs (3 atoms): 8 to 10 s each on 4 vCPUs (AMD EPYC), summing to 27 s.", "VASP, vdW-DF3-opt2 relaxation, 3 runs (3 atoms): from 33 s (240 k-points, 3 steps) to 65 s (100 k-points, 6 steps) on 16 vCPUs (AMD EPYC), summing to 2.4 min.", "VASP, vdW-DF3-opt2 single point with band energies (3 atoms, 450 k-points, bands at 312 k-points): 38 s on 16 vCPUs (AMD EPYC).", "Together these used 59 vCPU-minutes."]}}